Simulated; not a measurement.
{"formula": "Ba3In2P4", "space_group": "C2/c", "property": "point defect", "of": {"defect": "O on P's site", "site": ["P", "8f", 0.1581, 0.0854, 0.568]}, "method": {"name": "r²SCAN+rVV10 supercell at one k-point, searched from several starting structures in PBEsol, corrected for its size, and set against HSE06's band edges", "program": "VASP 6.6.1, with our DFT code for the band edges and the permittivity, and pydefect 0.10.1 for the correction"}, "notes": ["Charges from +1 to −1 were calculated, in a supercell of 54 atoms whose images lie 10.9 Å apart. There, at one mean-value k-point, away from Γ, VASP relaxed twelve defect structures with PBEsol, and then, with r²SCAN+rVV10, the best at each charge that the defect held. A relaxation stops, often at its first step in the second functional, once it is predicted to gain under 4 meV more in the first or 8 meV in the second, and that gain is counted. One that runs out of steps may have up to 50 meV left. The size correction (after Kumagai and Oba) uses a static permittivity of 16 to 21 by axis. Of two sites it is on the one that is lowest at a charge of +1, by 0.35 eV in PBEsol. Its other charges were started only there, and on another site its levels may differ.", "O₂ is taken as no richer than at 1000 K and 1 bar, and all else is at 0 K.", "Only the nearest neighbours are listed, so longer bonds may be left out.", "The remaining notes are on the crystal's structure and ground state.", "The gap in r²SCAN+rVV10 is typically 20 to 30% too narrow, by our tests."], "caution": "Some of these results are doubtful; see the notes after them.", "values": {"host_band_gap_eV": 1.82, "stable_charges": null, "transition_levels": [{"charges": "+1/0", "above_valence_band_eV": null, "below_conduction_band_eV": null}, {"charges": "0/-1", "above_valence_band_eV": null, "below_conduction_band_eV": null}], "formation_energy_with_fermi_level_at_valence_band_top_eV": {"+1": 1.02, "0": null, "-1": 3.13}, "formation_energy_with_fermi_level_in_mid_gap_eV": null, "growth_for_these_energies": {"favours_the_defect": "most", "chemical_potentials_from_elements_at_0_K_eV": {"O": -4.35, "P": -0.83}, "in_equilibrium_with": ["solid Ba₃InP₃ (structure by analogy)", "solid BaInP from Alexandria", "solid Ba₃(PO₄)₂ from the Materials Project"]}, "unpaired_electrons": {"+1": 0, "0": 1, "-1": 0}}, "structure": {"cell": {"a": 14.012, "b": 10.871, "c": 7.07, "beta": 90.14}, "sites": [["Ba", "4e", 0, 0.0989, 0.25], ["Ba", "8f", 0.1225, 0.3705, 0.5438], ["In", "8f", 0.2037, 0.1224, 0.9158], ["P", "8f", 0.1162, 0.3253, 0.027], ["P", "8f", 0.1581, 0.0854, 0.568]], "relaxed_in": "r²SCAN+rVV10", "starting_structure": "a calculated one from the Materials Project"}, "ground_state": {"method": "r²SCAN+rVV10", "program": "our DFT code", "energy_above_hull_meV_per_atom": 0, "magnetic_order": "none"}, "notes_on_the_results": {"notes": ["Aligned by the mean electrostatic potential, HSE06's valence-band top lies 0.22 eV below r²SCAN+rVV10's, and its conduction-band bottom 0.18 eV above r²SCAN+rVV10's, whose gap is 1.42 eV with the supercell's settings. Unless it is said below, a deep level stays put while those edges move, so its depth changes by that edge's shift.", "At a charge of +1, it has 2 In at 2.24 Å and 3 Ba at 2.96 to 3.17 Å, where P had 2 In at 2.58 Å and 4 Ba at 3.14 to 3.25 Å (of which 1 Ba is now 3.57 Å away), and lies 0.4 Å off the site. At a charge of −1, it has 1 In at 2.14 Å and 3 Ba at 2.49 to 3.13 Å, where P had 2 In at 2.58 Å and 4 Ba at 3.14 to 3.25 Å (of which 1 Ba is now 3.77 Å away and 1 In is now 3.18 Å away), and lies 0.8 Å off the site. At a charge of 0 the defect has the localised electron. 34% of its orbital is on one In, with 27% in all on three P and 8% on one O nearby. The In's bond to O, of 2.24 Å, lengthens by 1.02 Å, and its 3 bonds to P, of 2.55 to 2.64 Å, change by between −0.04 and +0.04 Å. The In moves 0.36 Å relative to those neighbours.", "The following capture's numbers are only for information, and aren't settled, since the energy of one of its two charges isn't. At a charge of 0 the defect can capture a hole from the valence-band top, which frees 1.01 eV. The atoms then move, by 9.6 amu^½ Å in mass-weighted distance, and give 0.60 eV to phonons, so the emission peaks at 0.41 eV. Of that relaxation, 0.11 eV is the correction for the cell's size, mostly for the ions' polarisation beyond it. The motion and its forces are only those within the cell. By the forces that set off that motion, the phonons' mean energy is 22 meV, and so the Huang–Rhys factor is 27. That makes the band 0.27 eV wide at half its height in the cold, and 0.43 eV at 300 K. The two states' parabolas cross 0.07 eV up, which is the classical barrier to capture without light. Any error in HSE06's gap passes into these energies.", "At a charge of 0 the electron is loosely trapped. In our tests such ones came out up to 1.1 eV deeper than in HSE06, so that charge's energy and levels aren't settled. That charge may be the lowest in mid-gap, so the energy there isn't settled.", "These numbers aren't settled, and are only for information. The charges that came out stable are +1, 0 and −1. With the Fermi level at the valence-band top, the formation energy came out at 2.03 eV at a charge of 0. A localised carrier's energy is from an orbital of the distorted cell without it, and moves with its band edge from r²SCAN to HSE06. Counted from the valence-band top, the runs put the level (+1/0) at 1.01 eV and the level (0/−1) at 1.10 eV. In mid-gap the formation energy came out at 1.93 eV.", "The remaining notes are on the crystal's structure and ground state.", "Learned potentials relaxed some other structures of this formula and put them higher, and DFT didn't calculate them, so one may still be lower."], "on_the_method": {"known_error": "Twenty donors' levels were 0.15 eV from measured ones on average, but the seven deeper than 0.1 eV were 0.4 off and the worst 1.4; formation energies were 0.5 eV off for Schottky and Frenkel pairs, nearly all in halides, and a like calculation of neutral oxygen vacancies was 0.8 eV off."}}, "run_times": {"this_property": ["Our DFT code, r²SCAN single point (18 atoms, 24 k-points): 9 s on 4 vCPUs (AMD EPYC).", "Our DFT code, r²SCAN single point (18 atoms, 90 k-points): 9 s on 16 vCPUs (AMD EPYC).", "Our DFT code, r²SCAN single point with band energies, 3 runs (18 atoms, 24 k-points): from 9 s (bands at 15 k-points) to 17 s (bands at 58 k-points) on 16 vCPUs (AMD EPYC), summing to 36 s.", "Our DFT code, HSE06 single point with band energies (18 atoms, 30 k-points, bands at 3 k-points): 4.6 min on 32 vCPUs (AMD EPYC).", "Our DFT code, r²SCAN single point with band energies (18 atoms, 36 k-points, bands at 4 k-points): 23 s on 4 vCPUs (AMD EPYC).", "Our DFT code, r²SCAN DFPT Γ-point phonons, permittivity and Born charges with their ground state (18 atoms, 30 k-points, further k-points of its own for the field's response): 2.4 min on 16 vCPUs (AMD EPYC).", "pydefect, finite-size charge corrections, 17 runs: 1 to 3 s each on 4 vCPUs, summing to 38 s.", "Its runs, timed or not, include those on the perfect crystal, and any on an element, but not those behind its hull of competing phases."]}}